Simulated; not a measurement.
{"material": "Ir2ZnB2", "space_group": "I4/mmm (139)", "method": "Plane-wave PAW DFT in our DFT code, on a perfect, fully ordered crystal, which may really be disordered, or stable only at another pressure or temperature. The main method, r²SCAN, relaxed it at 0 K within its space group, and searched its primitive cell for a lower electronic or magnetic state. Its Fermi surface is in r²SCAN, PBEsol, LAK (the meta-GGA of Lebeda, Aschebrock and Kümmel), HSE06 and r²SCAN with spin–orbit coupling, all from that structure and any moments, with no further search. Spin–orbit coupling is left out unless it's named. The interpolated bands were cut into sheets at a row of energies, for a thermal mean at 295 K, and Chambers's formula was summed over the electrons' semiclassical orbits on them, without magnetic breakdown. Except in any section on phonons, the scattering isn't calculated. Every state is assumed to have either the same mean free path λ or the same relaxation time, whose size then cancels from the weak-field Hall coefficient.", "definitions": "The Hall tensor R is that of E = (R B) × J, and is negative for electrons. Its mean is a third of its trace. The Hall density is 1/|eR|, from that mean, and counts the carriers only for a single round pocket. ρλ is the resistivity times an equal path, and its mean is that of the mean conductivity. The Hall mobility is the size of the mean R over the mean resistivity, so in an anisotropic metal it mixes directions. It's left out where the anisotropy is extreme, or puts it above the mobility for every choice of axes. The ballistic conductance is per area of the named plane. x lies along a, y in the plane of a and b, and z at right angles to both.", "tests": "Our tests, as shares of a Hall tensor's largest component (or of 0.5e-10 m³/C, if that is more), for assumed scattering: in the main method, finer meshes and sheets moved about 4,000 metals' tensors at 0 K by a median 0.3%, about one in 100 by over 10%, and the worst by 56%. Our own sum over the triangles stands in for the orbits where the usual sheets failed, where ρλ differs over tenfold between directions, or where the tensors at 0 and 295 K lie very far apart. In PBEsol, VASP with BoltzTraP2 repeated 131 cells of up to 8 atoms within a median 2.5% for equal paths and 5% for equal times, though a tenth were over about 20% off, and the worst 73%. The finer settings moved the mean transverse magnetoresistance at 100 T nm by a median 0.3% of itself and up to 20%, where it's over 0.001%. HSE06's k-mesh is twice as coarse as the others', and neither it nor the phonons' meshes were tested.", "lab_check": "Our Hall coefficients missed their lab check, which was fixed beforehand for equal paths. In 15 nonmagnetic compounds at room temperature, two of them silicides and none an aluminide, the main method's differed from the measured ones by a median 59%, with one sign wrong, and 5 of 14 elements' signs were wrong too. For equal times the compounds' differed by 57%, with no sign wrong. With the phonons' own scattering they differed by 39%, with no sign wrong, in the 14 that gave a value. Most of the measurements are of films or were read off figures, and three doubtful ones were left out. Other studies of three of our worst misses, which we looked for only afterwards, differ from those used by up to tenfold and lie nearer to ours, so these figures may overstate our errors up to twofold.", "doubts": ["Some of these results are doubtful; see the notes after them."], "with_the_phonons'_scattering": "Its phonons weren't calculated, so its stability is unchecked too.", "Hall_coefficient_at_295_K_for_assumed_scattering_1e-10_m3_C": {"r²SCAN": {"equal_mean_free_paths": {"field along a": 15.6, "field along c": -5.36, "mean": 8.62}, "equal_relaxation_times": {"field along a": 33.8, "field along c": -1.1, "mean": 22.2}}, "PBEsol": {"equal_mean_free_paths": {"field along a": 11.2, "field along c": -4.24, "mean": 6.03}, "equal_relaxation_times": {"field along a": 28.8, "field along c": -0.24, "mean": 19.1}}, "LAK": {"equal_mean_free_paths": {"field along a": 22.3, "field along c": -6.37, "mean": 12.8}, "equal_relaxation_times": {"field along a": 40.0, "field along c": -2.29, "mean": 25.9}}, "HSE06": {"equal_mean_free_paths": {"field along a": 47.1, "field along c": -6.83, "mean": 29.1}, "equal_relaxation_times": {"field along a": 51.3, "field along c": -2.21, "mean": 33.5}}, "r²SCAN with spin–orbit coupling": {"equal_mean_free_paths": {"field along a": 33.7, "field along c": -5.07, "mean": 20.8}, "equal_relaxation_times": {"field along a": 48.9, "field along c": 2.14, "mean": 33.3}}}, "its_mean_for_equal_paths": {"sign": "All 5 methods with a value have it positive, though they share that assumption.", "range_across_methods_1e-10_m3_C": 23.1, "as_percent_of_their_mean_size": 150.0}, "from_that_mean": {"r²SCAN": {"sign": "as of holes", "Hall_density_1e22_per_cm3": 0.724, "Hall_density_per_atom": 0.0804, "Hall_mobility_for_each_nm_of_path_cm2_V_s": 2.37}, "PBEsol": {"sign": "as of holes", "Hall_density_1e22_per_cm3": 1.04, "Hall_density_per_atom": 0.115, "Hall_mobility_for_each_nm_of_path_cm2_V_s": 1.76}, "LAK": {"sign": "as of holes", "Hall_density_1e22_per_cm3": 0.489, "Hall_density_per_atom": 0.0543, "Hall_mobility_for_each_nm_of_path_cm2_V_s": 3.25}, "HSE06": {"sign": "as of holes", "Hall_density_1e22_per_cm3": 0.214, "Hall_density_per_atom": 0.0238, "Hall_mobility_for_each_nm_of_path_cm2_V_s": 6.59}, "r²SCAN with spin–orbit coupling": {"sign": "as of holes", "Hall_density_1e22_per_cm3": 0.301, "Hall_density_per_atom": 0.0334, "Hall_mobility_for_each_nm_of_path_cm2_V_s": 4.67}}, "by_band_in_r²SCAN_for_equal_paths": {"about": "The bands near the Fermi level, upwards in energy, but for those with next to no part. Two that a screw axis sticks together on a face of the zone count as one.", "bands": [{"percent_of_the_conductivity": 58.8, "part_of_the_mean_Hall_coefficient_1e-10_m3_C": 30.1}, {"percent_of_the_conductivity": 41.2, "part_of_the_mean_Hall_coefficient_1e-10_m3_C": -21.5}]}, "magnetoresistance": {"about": "The rise of the resistivity in a field, in % and to no finer than 0.001, for equal paths. It depends only on the field times the path. A mean is over fields and currents along x, y and z. These values have no lab check.", "transverse_mean": {"r²SCAN": {"100 T nm": 3.4, "1000 T nm": 97.0}, "PBEsol": {"100 T nm": 3.2, "1000 T nm": 93.0}, "LAK": {"100 T nm": 3.5, "1000 T nm": 100.0}, "HSE06": {"100 T nm": 3.9, "1000 T nm": 110.0}, "r²SCAN with spin–orbit coupling": {"100 T nm": 3.5, "1000 T nm": 110.0}}, "longitudinal_mean": {"r²SCAN": {"100 T nm": 1.5, "1000 T nm": 18.0}, "PBEsol": {"100 T nm": 1.5, "1000 T nm": 20.0}, "LAK": {"100 T nm": 1.6, "1000 T nm": 18.0}, "HSE06": {"100 T nm": 1.9, "1000 T nm": 20.0}, "r²SCAN with spin–orbit coupling": {"100 T nm": 1.5, "1000 T nm": 20.0}}, "in_r²SCAN_at_100_T_nm": {"field along x": {"current along x": 1.1, "current along y": 2.8, "current along z": 3.0}, "field along y": {"current along x": 2.8, "current along y": 1.1, "current along z": 3.0}, "field along z": {"current along x": 4.3, "current along y": 4.3, "current along z": 2.2}}}, "Fermi_surface": {"r²SCAN": {"rho_lambda_1e-16_ohm_m2": {"along a": 26.6, "along c": 134.0, "mean": 36.3}, "mean_speed_1e5_m_s": 6.31, "ballistic_conductance_1e15_S_m2": {"(001)": 0.0934, "(100)": 0.245, "(110)": 0.253, "(101)": 0.239, "(111)": 0.25}}, "PBEsol": {"rho_lambda_1e-16_ohm_m2": {"along a": 25.1, "along c": 125.0, "mean": 34.2}, "mean_speed_1e5_m_s": 6.04, "ballistic_conductance_1e15_S_m2": {"(001)": 0.0982, "(100)": 0.261, "(110)": 0.267, "(101)": 0.254, "(111)": 0.265}}, "LAK": {"rho_lambda_1e-16_ohm_m2": {"along a": 28.6, "along c": 152.0, "mean": 39.3}, "mean_speed_1e5_m_s": 6.38, "ballistic_conductance_1e15_S_m2": {"(001)": 0.0847, "(100)": 0.227, "(110)": 0.235, "(101)": 0.221, "(111)": 0.232}}, "HSE06": {"rho_lambda_1e-16_ohm_m2": {"along a": 31.5, "along c": 228.0, "mean": 44.2}, "mean_speed_1e5_m_s": 7.39, "ballistic_conductance_1e15_S_m2": {"(001)": 0.0664, "(100)": 0.204, "(110)": 0.211, "(101)": 0.198, "(111)": 0.209}}, "r²SCAN with spin–orbit coupling": {"rho_lambda_1e-16_ohm_m2": {"along a": 32.7, "along c": 157.0, "mean": 44.4}, "mean_speed_1e5_m_s": 5.49, "ballistic_conductance_1e15_S_m2": {"(001)": 0.0751, "(100)": 0.2, "(110)": 0.207, "(101)": 0.195, "(111)": 0.205}}}, "at_0_K": {"Hall_coefficient_1e-10_m3_C": {"r²SCAN": {"equal_mean_free_paths": {"field along a": 27.7, "field along c": -6.96, "mean": 16.1}, "equal_relaxation_times": {"field along a": 38.8, "field along c": -1.58, "mean": 25.4}}, "HSE06": {"equal_mean_free_paths": {"field along a": 60.7, "field along c": -7.57, "mean": 37.9}, "equal_relaxation_times": {"field along a": 54.1, "field along c": -2.61, "mean": 35.2}}, "r²SCAN with spin–orbit coupling": {"equal_mean_free_paths": {"field along a": 49.3, "field along c": -6.24, "mean": 30.8}, "equal_relaxation_times": {"field along a": 55.3, "field along c": 1.66, "mean": 37.4}}}, "largest_change_of_a_component_with_finer_meshes_and_sheets_in_r²SCAN": {"equal_mean_free_paths": {"1e-10_m3_C": 0.095, "percent_of_the_largest_component": 0.3}, "equal_relaxation_times": {"1e-10_m3_C": 0.024, "percent_of_the_largest_component": 0.1}}}, "copper_calculated_likewise": {"Hall_coefficient_at_295_K_1e-10_m3_C": {"with_the_phonons'_scattering": {"r²SCAN": -0.399, "PBEsol": -0.389, "RPBE": -0.477}, "equal_mean_free_paths": {"r²SCAN": -0.357, "PBEsol": -0.358, "LAK": -0.35, "HSE06": -0.375}, "equal_relaxation_times": {"r²SCAN": -0.452, "PBEsol": -0.453, "LAK": -0.444, "HSE06": -0.472}}, "transverse_magnetoresistance_at_100_T_nm_percent": {"r²SCAN": 0.027, "PBEsol": 0.027, "LAK": 0.027, "HSE06": 0.028}}, "structure_in_r²SCAN": {"conventional_cell": {"lengths_A": [2.9675, 2.9675, 12.6054], "angles_deg": [90.0, 90.0, 90.0]}, "primitive_vectors_A": [[-1.4838, 1.4838, 6.3027], [1.4838, -1.4838, 6.3027], [1.4838, 1.4838, -6.3027]], "fractional_sites": [["Ir", 0.3729, 0.3729, 0.0], ["Ir", 0.6271, 0.6271, 0.0], ["Zn", 0.0, 0.0, 0.0], ["B", 0.75, 0.25, 0.5], ["B", 0.25, 0.75, 0.5]]}, "notes_on_the_results": {"doubts": ["In r²SCAN its bands' parts of the mean Hall coefficient for equal paths nearly cancel, so unequal scattering could change even its sign.", "In r²SCAN its ρλ differs 5-fold between directions, so a polycrystal's Hall coefficient can lie far from this mean."]}, "run_times": ["r²SCAN relaxation of the crystal, with a search for lower electronic states, in our DFT code (5 atoms): 1,010 s on 32 vCPUs (Intel Xeon).", "r²SCAN Fermi sheets at 295 K, with their orbits in a magnetic field, in our DFT code (5 atoms): 419 s on 16 vCPUs (Intel Xeon).", "r²SCAN Fermi sheets at 0 K, with their orbits in a magnetic field, in our DFT code, 2 runs (5 atoms): 74 to 82 s each on 16 vCPUs (AMD EPYC, Intel Xeon).", "PBEsol Fermi sheets at 295 K, with their orbits in a magnetic field, in our DFT code (5 atoms): 399 s on 16 vCPUs (Intel Xeon).", "LAK Fermi sheets at 295 K, with their orbits in a magnetic field, in our DFT code (5 atoms): 229 s on 16 vCPUs (Intel Xeon).", "HSE06 Fermi sheets at 295 K, with their orbits in a magnetic field, in our DFT code (5 atoms): 379 s on 16 vCPUs (Intel Xeon).", "HSE06 Fermi sheets at 0 K, with their orbits in a magnetic field, in our DFT code (5 atoms): 46 s on 16 vCPUs (AMD EPYC).", "r²SCAN with spin–orbit coupling Fermi sheets at 295 K, with their orbits in a magnetic field, in our DFT code (5 atoms): 214 s on 16 vCPUs (Intel Xeon).", "r²SCAN with spin–orbit coupling Fermi sheets at 0 K, with their orbits in a magnetic field, in our DFT code (5 atoms): 155 s on 16 vCPUs (Intel Xeon)."]}